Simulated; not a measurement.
{"series": "infrared bands: dissociative adsorption, as the cover of the other sites changes (reaction: Ge₂H₆(g) → Ge₂H₅* + H*; crystal: Si; face: (001)-2×1; at the two atoms of one dimer (bare Ge and bare Ge))", "what_changes": "the cover of the other sites", "about": "These values are gathered from the members' own records, and the series may have further members that aren't given here. A pair of members is compared in the methods that have both. The methods disagree on it if two put it in opposite orders, each by more than any stated margin, and it's otherwise too close to tell if one is within that margin. Signs are counted likewise. A percentage is null where the mean size is within the margin. Agreement between methods doesn't show that they're right.", "quantities": [{"quantity": "the harmonic wavenumber of the mean M–H stretch of MH₂, after the step, in cm⁻¹", "methods_and_checks": ["Plane-wave PAW DFT on slabs in VASP 6.6.1, with each method's force constants at its own minimum, for the atoms around the named group alone. In the quantity's name, M stands for an added group's central atom, A for one of the face's own atoms other than C, N, O or a chalcogen, and Hal for a halogen. A mean is over r²SCAN+rVV10's modes of that motion, by our code's assignment, whatever their phase or intensity, so neither it nor a highest mode need be where a member's band peaks. The other methods' modes are matched to those. Anharmonicity, which these values lack, lowers a stretch of H by about 4%, or more if it's hydrogen-bonded. Against 31 measured bands of groups on semiconductors, r²SCAN+rVV10's wavenumbers (with anharmonicity for stretches of H, and otherwise harmonic) are a median 0.6% off, or 12 cm⁻¹, with 12 too high. 30 are within 6%, and the worst is 7% off. Of 23 differences of 20 cm⁻¹ or more between like bands, 23 have the right sign, and their median error is 30%. That passed our marks, which were a median of 2.5%, nine in ten within 6%, four signs in five, and differences to 50%."], "members": [{"member": "H", "note": "Here it's the mean Ge–H stretch of GeH₂ on two Ge.", "r²SCAN+rVV10": 2113.0, "rev-vdW-DF2": 2025.0, "PBEsol": 2055.0}, {"member": "none", "note": "Here it mixes the Ge–H stretch of GeH₂ on Ge (50%) and the Ge–H stretch of GeH₂ on two Ge (50%).", "r²SCAN+rVV10": 2108.0, "rev-vdW-DF2": 2016.0, "PBEsol": 2029.0}], "agreement": {"margin": 10.0, "all methods": {"on_each_member's_sign": {"agree": 2, "disagree": 0}, "on_each_pair's_order": {"agree": 0, "disagree": 0, "too_close_to_tell": 1}}, "rev-vdW-DF2 against r²SCAN+rVV10": {"on_each_member's_sign": {"agree": 2, "disagree": 0}, "on_each_pair's_order": {"agree": 0, "disagree": 0, "too_close_to_tell": 1}, "mean_difference": -90.0, "mean_absolute_difference_as_percent_of_the_mean_size": 4.3, "mean_absolute_difference_in_changes_between_members_as_percent_of_their_mean_size": null}, "PBEsol against r²SCAN+rVV10": {"on_each_member's_sign": {"agree": 2, "disagree": 0}, "on_each_pair's_order": {"agree": 0, "disagree": 0, "too_close_to_tell": 1}, "mean_difference": -68.5, "mean_absolute_difference_as_percent_of_the_mean_size": 3.2, "mean_absolute_difference_in_changes_between_members_as_percent_of_their_mean_size": null}}}, {"quantity": "the harmonic wavenumber of the mean A–H stretch of AH, after the step, in cm⁻¹", "methods_and_checks": ["Plane-wave PAW DFT on slabs in VASP 6.6.1, with each method's force constants at its own minimum, for the atoms around the named group alone. In the quantity's name, M stands for an added group's central atom, A for one of the face's own atoms other than C, N, O or a chalcogen, and Hal for a halogen. A mean is over r²SCAN+rVV10's modes of that motion, by our code's assignment, whatever their phase or intensity, so neither it nor a highest mode need be where a member's band peaks. The other methods' modes are matched to those. Anharmonicity, which these values lack, lowers a stretch of H by about 4%, or more if it's hydrogen-bonded. Against 31 measured bands of groups on semiconductors, r²SCAN+rVV10's wavenumbers (with anharmonicity for stretches of H, and otherwise harmonic) are a median 0.6% off, or 12 cm⁻¹, with 12 too high. 30 are within 6%, and the worst is 7% off. Of 23 differences of 20 cm⁻¹ or more between like bands, 23 have the right sign, and their median error is 30%. That passed our marks, which were a median of 2.5%, nine in ten within 6%, four signs in five, and differences to 50%."], "members": [{"member": "H", "note": "Here it's the mean Ge–H stretch of GeH on Ge and two Si.", "r²SCAN+rVV10": 2069.0, "rev-vdW-DF2": 1976.0, "PBEsol": 2008.0}, {"member": "none", "note": "Here it's the mean Ge–H stretch of GeH on Ge and two Si.", "r²SCAN+rVV10": 2064.0, "rev-vdW-DF2": 1968.0, "PBEsol": 1998.0}], "agreement": {"margin": 10.0, "all methods": {"on_each_member's_sign": {"agree": 2, "disagree": 0}, "on_each_pair's_order": {"agree": 0, "disagree": 0, "too_close_to_tell": 1}}, "rev-vdW-DF2 against r²SCAN+rVV10": {"on_each_member's_sign": {"agree": 2, "disagree": 0}, "on_each_pair's_order": {"agree": 0, "disagree": 0, "too_close_to_tell": 1}, "mean_difference": -94.5, "mean_absolute_difference_as_percent_of_the_mean_size": 4.6, "mean_absolute_difference_in_changes_between_members_as_percent_of_their_mean_size": null}, "PBEsol against r²SCAN+rVV10": {"on_each_member's_sign": {"agree": 2, "disagree": 0}, "on_each_pair's_order": {"agree": 0, "disagree": 0, "too_close_to_tell": 1}, "mean_difference": -63.5, "mean_absolute_difference_as_percent_of_the_mean_size": 3.1, "mean_absolute_difference_in_changes_between_members_as_percent_of_their_mean_size": null}}}, {"quantity": "the harmonic wavenumber of the mean scissor of MH₂, after the step, in cm⁻¹", "methods_and_checks": ["Plane-wave PAW DFT on slabs in VASP 6.6.1, with each method's force constants at its own minimum, for the atoms around the named group alone. In the quantity's name, M stands for an added group's central atom, A for one of the face's own atoms other than C, N, O or a chalcogen, and Hal for a halogen. A mean is over r²SCAN+rVV10's modes of that motion, by our code's assignment, whatever their phase or intensity, so neither it nor a highest mode need be where a member's band peaks. The other methods' modes are matched to those. Anharmonicity, which these values lack, lowers a stretch of H by about 4%, or more if it's hydrogen-bonded. Against 31 measured bands of groups on semiconductors, r²SCAN+rVV10's wavenumbers (with anharmonicity for stretches of H, and otherwise harmonic) are a median 0.6% off, or 12 cm⁻¹, with 12 too high. 30 are within 6%, and the worst is 7% off. Of 23 differences of 20 cm⁻¹ or more between like bands, 23 have the right sign, and their median error is 30%. That passed our marks, which were a median of 2.5%, nine in ten within 6%, four signs in five, and differences to 50%."], "members": [{"member": "H", "note": "Here it's the mean scissor of GeH₂ on two Ge.", "r²SCAN+rVV10": 859.0, "rev-vdW-DF2": 828.0, "PBEsol": 822.0}, {"member": "none", "note": "Here it mixes the scissor of GeH₂ on two Ge (51%) and the scissor of GeH₂ on Ge (49%).", "r²SCAN+rVV10": 839.0, "rev-vdW-DF2": 810.0, "PBEsol": 805.0}], "agreement": {"margin": 10.0, "all methods": {"on_each_member's_sign": {"agree": 2, "disagree": 0}, "on_each_pair's_order": {"agree": 1, "disagree": 0}}, "rev-vdW-DF2 against r²SCAN+rVV10": {"on_each_member's_sign": {"agree": 2, "disagree": 0}, "on_each_pair's_order": {"agree": 1, "disagree": 0}, "mean_difference": -30.0, "mean_absolute_difference_as_percent_of_the_mean_size": 3.5, "mean_absolute_difference_in_changes_between_members_as_percent_of_their_mean_size": 10.0}, "PBEsol against r²SCAN+rVV10": {"on_each_member's_sign": {"agree": 2, "disagree": 0}, "on_each_pair's_order": {"agree": 1, "disagree": 0}, "mean_difference": -35.5, "mean_absolute_difference_as_percent_of_the_mean_size": 4.2, "mean_absolute_difference_in_changes_between_members_as_percent_of_their_mean_size": 15.0}}}]}